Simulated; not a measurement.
{"formula": "GeSi", "space_group": "F-43m", "property": "point defect", "of": {"defect": "In on Si's site"}, "method": {"name": "DD-RSH-CAM supercell at one k-point, with the atoms relaxed from where r²SCAN left them after a search in PBEsol, and corrected for its size, with r²SCAN's changes of energy in a larger supercell of 128 atoms", "program": "VASP 6.6.1, with our DFT code for the band gap and the permittivities, our DFT code for the step to the valence-band top, and pydefect 0.10.1 for the correction", "known_error": "Four deep acceptors' levels were 0.4 to 1.2 eV deeper than measured; those tests had no larger supercell and no relaxation in the hybrid. This method failed a later check on impurities of many sorts, though it would have passed without the cases in Ge. It missed 6 of 24 measured levels, and we allowed at most a fifth. With each missed one put at a band edge, it was off by 19% of the gap on average, and a guess of mid-gap by 28%. That leaves out 82 more, which it hadn't settled or hadn't been run for. Of the 17 in hosts other than Ge it missed 3, and was off by 14%, against that guess's 25%. Any check of this hybrid's levels against measurement, here or in the notes, used r²SCAN's step from the supercell's highest filled level to the valence-band top. None was repeated with the hybrid's own step, which is used here. That step is calculated in our DFT code, and is taken to be the same in VASP."}, "notes": ["Charges from +1 to −1 were calculated, in a supercell of 54 atoms whose images lie 11.8 Å apart. There, at one mean-value k-point, away from Γ, VASP relaxed eight defect structures with PBEsol, and then, with r²SCAN, the best at each charge that the defect held. A relaxation stops, often at its first step in the second functional, once it is predicted to gain under 4 meV more in the first or 8 meV in the second, and that gain is counted. One that runs out of steps may have up to 50 meV left. The size correction (after Kumagai and Oba) uses a static permittivity of 13.0.", "This In has no valence electron left to give once the defect's charge is −1, so at +1 the further holes are on the host's atoms. Only the nearest neighbours are listed, so longer bonds may be left out."], "caution": "Some of these results are doubtful; see the notes after them.", "values": {"host_band_gap_eV": 1.01, "stable_charges": [0, -1], "further_charges_may_be_stable": true, "transition_levels": [{"charges": "0/-1", "above_valence_band_eV": null, "below_conduction_band_eV": null}]}, "structure": {"cell": {"a": 5.545}, "sites": [["Ge", "4a", 0, 0, 0], ["Si", "4c", 0.25, 0.25, 0.25]], "relaxed_in": "r²SCAN", "starting_structure": "a calculated one from the Materials Project"}, "ground_state": {"method": "r²SCAN", "program": "our DFT code", "energy_above_hull_meV_per_atom": 13, "magnetic_order": "none"}, "notes_on_the_results": {"notes": ["VASP then relaxed the perfect cell and three of the defect's structures in DD-RSH-CAM, on the same lattice. The perfect cell's atoms hardly moved. The valence-band top is the perfect cell's highest level, moved by DD-RSH-CAM's own step from its k-point to the true top, and the gap of 1.0 eV is DD-RSH-CAM's by our DFT code. The step from the perfect cell's highest filled level to the valence-band top is 0.23 eV, by two DD-RSH-CAM runs in our DFT code on r²SCAN's structures: the perfect supercell at its one k-point, and the crystal's own cell on a k-mesh. Having only one k-point shifts that level, usually downwards through the exact exchange, and counting the step from it cancels that error. DD-RSH-CAM's share of exact exchange falls from 100% at short range to 8% at long range, which is the inverse of the crystal's electronic permittivity, and is half way between at 0.4 Å.", "A carrier is widely spread in the hybrid. In so small a cell its exchange with itself and the size correction then make its level too deep, so that isn't settled. In our tests such acceptors came out 0.15 to 0.35 eV deeper than measured.", "A charge of +1 isn't counted, since its last carriers are probably the band's own, which only so small a cell holds near the defect.", "With r²SCAN, VASP also relaxed the states that are stable or nearly so in a larger supercell, of 128 atoms whose images lie 15.7 Å apart, and corrected them likewise. That changed their energies by 0.00 eV at +1, −0.02 eV at 0 and −0.10 eV at −1. DD-RSH-CAM wasn't run in that cell, and its energies at those charges are given the same changes.", "As the Fermi level rises through the gap, the defect's charge seems to go from +1 to 0, then −1. (+1/0) isn't settled, and came out 0.09 eV above the valence-band top and 0.92 eV below the conduction-band bottom. (0/−1) isn't settled, and came out 0.28 eV above the valence-band top and 0.73 eV below the conduction-band bottom.", "Counting from the valence-band top, the study from r²SCAN's energies, in HSE06's gap of 1.1 eV, has (0/−1) at 0.15 eV. That puts (0/−1) 0.94 eV below HSE06's conduction-band bottom.", "At a charge of −1, it has 4 Ge at 2.53 Å, where Si had 4 Ge at 2.40 Å. At a charge of 0, with one unpaired electron and 51% of the atoms' spin on three Ge and one In, it has 4 Ge at 2.53 to 2.59 Å, where Si had 4 Ge at 2.40 Å. At a charge of +1, it has 4 Ge at 2.52 to 2.64 Å, where Si had 4 Ge at 2.40 Å.", "The defect's own relaxation in DD-RSH-CAM gained 0.01 eV at +1, 0.01 eV at 0 and 0.00 eV at −1. At a charge of +1 and 0 a carrier has a wide orbital, which in so small a cell gains up to 0.14 eV too much by exchange with itself, so it may be bound that much less.", "The following capture's numbers are only for information, and aren't settled, since its level isn't. At a charge of 0 the defect can capture an electron from the conduction-band bottom, which frees 0.73 eV. The atoms then move, by 1.2 amu^½ Å in mass-weighted distance, and give 0.13 eV to phonons, so the emission peaks at 0.60 eV. By the forces that set off that motion, the phonons' mean energy is 38 meV, and so the Huang–Rhys factor is 3.4. That makes the band 0.17 eV wide at half its height in the cold, and 0.21 eV at 300 K. The two states' parabolas cross 0.68 eV up, which is the classical barrier to capture without light. Any error in DD-RSH-CAM's gap passes into these energies.", "Another form of this crystal is 5 meV per atom lower, so this one may be unstable to a distortion that this supercell can't hold.", "The functionals r²SCAN, HSE06 and DD-RSH-CAM agree that this defect can turn negative (an acceptor level), and that it is stable at a charge of 0 and −1. A level counts here however deep it is, and needn't dope the crystal. Further charges may be stable in HSE06 and DD-RSH-CAM. No level has a value in two of them. These results aren't independent: each hybrid starts from r²SCAN's structures and spins and tries no other charge, and r²SCAN takes HSE06's band edges.", "The remaining notes are on the crystal's structure and ground state.", "At its size, the gap in r²SCAN is typically 20 to 40% too narrow, by our tests, and can be under half the real one."]}, "run_times": {"this_property": ["Our DFT code, r²SCAN DFPT permittivity and Born charges with their ground state (2 atoms, 7×7×7 k-mesh, 10×10×10 k-mesh for the density and further k-points of its own for the field's response): 20 s on 4 vCPUs (Intel Xeon Platinum 8488C).", "Our DFT code, RPA@r²SCAN dielectric matrix at one q-point with its ground state (2 atoms, 2×2×2 k-mesh, 383 empty bands, 150 eV screening cutoff): 2 s on 4 vCPUs (AMD EPYC).", "Our DFT code, DD-RSH-CAM single point (2 atoms, 7×7×7 k-mesh): 4 s on 16 vCPUs (AMD EPYC).", "Our DFT code, DD-RSH-CAM's screened stand-in single point with band energies (2 atoms, 7×7×7 k-mesh, bands at 3 k-points): 7 s on 16 vCPUs (AMD EPYC).", "Our DFT code, r²SCAN single point (2 atoms, 6×6×6 k-mesh): 2 s on 4 vCPUs (AMD EPYC 9R05).", "Our DFT code, HSE06 single point with band energies (2 atoms, 7×7×7 k-mesh, bands at 3 k-points): 6 s on 16 vCPUs (AMD EPYC).", "Our DFT code, r²SCAN single point with band energies (2 atoms, 432 k-points, bands at 4 k-points): 3 s on 4 vCPUs (Intel Xeon 6975P-C).", "Our DFT code, r²SCAN DFPT Γ-point phonons, permittivity and Born charges with their ground state (2 atoms, 7×7×7 k-mesh, 10×10×10 k-mesh for the density and further k-points of its own for the field's response): 12 s on 4 vCPUs (Intel Xeon 6975P-C).", "pydefect, finite-size charge corrections, 17 runs: 2 to 4 s each on 4 vCPUs (AMD EPYC), summing to 39 s.", "Our DFT code, DD-RSH-CAM single point of the perfect supercell for the step to the valence-band top (54 atoms, 1 k-point): 11 s on 16 vCPUs (Intel Xeon).", "Our DFT code, DD-RSH-CAM single point with band edges for the step to the valence-band top (2 atoms, 576 k-points): 10 s on 16 vCPUs (Intel Xeon).", "Its runs, timed or not, include those on the perfect crystal, and the semilocal search for the defect's structures."]}}